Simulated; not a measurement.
{"formula": "DyZnPO", "space_group": "R-3m", "property": "electric field gradients and quadrupole couplings", "method": {"name": "r²SCAN", "program": "our DFT code", "known_error": "In our tests on 74 crystals, 83 quadrupole couplings of various elements lay typically 10% from the measured ones, and within 25% four times in five, though small ones can be far off."}, "notes": ["The gradients are for atoms at rest. Vzz is the tensor's principal value of largest size. A coupling is the size of eQVzz/h, for the isotope's tabulated quadrupole moment Q (Stone, IAEA, INDC(NDS)-0833, 2021).", "Any hyperfine field from the 4f moments of Dy is left out.", "The remaining notes are on the crystal's structure and ground state.", "Dy is calculated as trivalent, with its 4f electrons held in the core, so their moment and levels are left out. Its PAW file is pslibrary's, regenerated with an added f projector that was set by agreement with VASP.", "The gap in r²SCAN is typically 20 to 30% too narrow, by our tests."], "caution": "The crystal's structure or ground state is in some doubt; see the notes after the results.", "values": {"sites": {"Dy": {"Vzz_1e21_V_per_m2": null}, "Zn": {"Vzz_1e21_V_per_m2": 3.64, "asymmetry": 0.0, "Vzz_axis": "along c (towards a neighbouring P)", "isotope": "67Zn", "quadrupole_coupling_size_MHz": 10.7, "highest_NQR_line_MHz": 3.22}, "P": {"Vzz_1e21_V_per_m2": 0.81, "asymmetry": 0.0}, "O": {"Vzz_1e21_V_per_m2": -1.85, "asymmetry": 0.0, "isotope": "17O", "quadrupole_coupling_size_MHz": 1.14, "highest_NQR_line_MHz": 0.343}}}, "structure": {"cell": {"a": 3.869, "c": 30.236}, "sites": [["Dy", "6c", 0, 0, 0.1203], ["Zn", "6c", 0, 0, 0.3037], ["P", "6c", 0, 0, 0.3879], ["O", "6c", 0, 0, 0.1945]], "relaxed_in": "r²SCAN", "starting_structure": "a calculated one from the Materials Project"}, "ground_state": {"method": "r²SCAN", "program": "our DFT code", "energy_above_hull_meV_per_atom": 0, "magnetic_order_without_4f_moments": "none"}, "notes_on_the_results": {"notes": ["In 10²¹ V/m², Vzz comes out as −0.1 (asymmetry 0.00) at Dy. That isn't given as a value, since the 4f electrons are frozen as a round shell, which leaves out their own gradient.", "The remaining notes are on the crystal's structure and ground state.", "Learned potentials relaxed some other structures of this formula and put them higher, and DFT didn't calculate them, so one may still be lower."]}, "run_times": {"this_property": ["Our DFT code, r²SCAN single point with electric field gradients (8 atoms, 432 k-points): 10 s on 4 vCPUs (AMD EPYC)."]}}